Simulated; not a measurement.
{"formula": "Sr3Pd4Zn4", "space_group": "I-43m", "property": "optical response and colour of a metal", "method": {"name": "r²SCAN", "program": "dft", "known_error": "In our tests on 21 metals, its reflectance near 633 nm missed the measured one by 4 percentage points in the median, but by 19 to 28 in copper, TiN and AuAl₂, and in an earlier test by 38 in VN."}, "notes": ["The spectrum is that of independent particles, without local fields or spin–orbit coupling. The free electrons' damping isn't calculated, but taken as 0.1 eV. The transitions between bands are smeared by 0.1 eV, and their lifetimes, which would smooth peaks and dips, are left out.", "A reflectance is a flat surface's at normal incidence, and the colour is that of its mirror reflection in daylight. They and ε are means over polarisations. The film is free-standing and has that mean ε, and the sunlight is AM1.5G. The sphere is far smaller than the wavelength, and a value for a range is a mean over photon energy.", "The lowest plasmon is taken as the first energy at which ε₁ rises through zero with an ε₂ under 2, or under 5 if that zero is sharp. The strongest peak of energy loss can lie far higher. Over 8 eV ε₁ often grazes zero, so the plasmon can be many eV wide, and another zero could have counted. Its energy hasn't been tested against measurement."], "values": {"unscreened_plasma_energy_of_free_electrons_eV": 3.77, "lowest_plasmon_eV": 8.03, "interband_onset_eV": null, "reflectance_percent": {"450 nm": 46, "550 nm": 50, "633 nm": 60, "650 nm": 62}, "permittivity_at_633_nm": {"ε1": -6.5, "ε2": 9.2}, "interband_ε2": {"0.5 eV": 88, "0.75 eV": 40, "1 eV": 21, "1.25 eV": 35, "1.5 eV": 19, "2 eV": 9.0, "3 eV": 8.0, "5 eV": 3.9}, "plasmonic_quality_−ε1/ε2_at_633_nm": 0.71, "colour_CIELAB": {"L*": 77, "a*": 6, "b*": 6, "C*": 8}, "sunlight_absorbed_by_an_opaque_piece_percent": 37, "daylight_through_a_10_nm_film_percent": 43, "absorption_of_a_small_sphere_in_water_um2_per_um3": {"400 to 700 nm": 29, "700 to 1350 nm": 5.5}, "mean_interband_ε2_from_800_to_2500_nm": 36}, "structure": {"cell": {"a": 7.851}, "sites": [["Sr", "6b", 0, 0.5, 0.5], ["Pd", "8c", 0.1286, 0.1286, 0.1286], ["Zn", "8c", 0.3089, 0.3089, 0.3089]], "relaxed_in": "r²SCAN", "starting_structure": "a calculated one from the Alexandria database"}, "ground_state": {"method": "r²SCAN", "program": "dft", "energy_above_hull_meV_per_atom": 49, "magnetic_order": "none"}, "notes_on_the_results": {"notes": ["The mean ε₁ first rises through zero at 4.59 eV, but with an ε₂ of 3.7 that is too damped to count as a plasmon. With such a loss a zero counts only if its width is under a fifth of its energy, and this one's width is 2.89 eV. The lowest zero that is sharp, or has little loss, is the plasmon at 8.03 eV.", "Up to 8 eV, the mean ε₂ of the transitions between bands has local peaks of 35 at 1.2 eV and 4.5 at 4.8 eV. It is already over 1 at 0.3 eV, the lowest energy that is looked at, so no onset is given. A clear window, in which it stays under 1 just above the plasmon, is looked for only where the plasmon lies under 5 eV.", "Between 0.5 and 5 eV, a small sphere of it in water absorbs with its most prominent peak at 4.24 eV, where its cross-section for each volume is 95 μm² per μm³ and ε is −1.5 + 3.7i. The sphere's plasmon needs ε₁ near −3.5 and a small ε₂."]}, "run_times": {"this_property": ["r²SCAN single point with independent-particle optics (11 atoms, 7×7×7 k-mesh, 181 bands, k·p interpolation between the k-points): 2.3 min on 4 vCPUs (Intel Xeon)."]}}